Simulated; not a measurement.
{"formula": "NiPdPtAl", "space_group": "I-4m2", "property": "orbital make-up of the electronic states", "method": {"name": "r²SCAN, with Löwdin's projections of the states", "program": "our DFT code", "known_error": "In our tests on 61 crystals, our DFT code and VASP agreed within 0.05 eV on a centre and 1 point on a share nine times in ten, but another choice of orbitals often changes a share by 10 to 60% of itself, and typically moves a centre by 0.1 eV, or by 0.3 for an early metal's d and 0.7 for a metal's p."}, "notes": ["Our DFT code projects the states on free atoms' orbitals, made orthogonal by Löwdin's method, and our own script averages over energy, so counts and shares are approximate.", "A shell's centre is the mean energy of the middle 80% of its filled states, over all its element's atoms, and its marks are the means around their 10% and 90% points. Its count includes its share of the bonds, so a formally empty shell has one too.", "Energies are from the Fermi level, and states are counted down to −12 eV, or −17 for Al 3p. A shell may have gaps between its marks, so its centre is a mean and needn't be a level. Weight in a distant band can pull a mark far out, and the centre too.", "Densities of states are of both spins, and are converged to about 5%, except beside narrow peaks and in dips. Those at the Fermi level are averaged over about 0.1 eV, so beside a steep edge they take in its tail.", "The rest of the states lies in shells that aren't named, such as most elements' outer s, or in no orbital, as between the atoms. Most metals' empty p shells aren't projected on, so their neighbours' counts and shares take in part of that weight.", "These states are calculated without spin–orbit coupling, which would split Pt 5d.", "The remaining notes are on the crystal's structure and ground state.", "r²SCAN can give a metal moments that are too large, or that the real one lacks, and can choose the wrong order."], "caution": "The crystal's structure or ground state is in some doubt; see the notes after the results.", "structure": {"cell": {"a": 4.337, "c": 5.739}, "sites": [["Ni", "2a", 0, 0, 0], ["Pd", "2c", 0, 0.5, 0.25], ["Pt", "2d", 0, 0.5, 0.75], ["Al", "2b", 0, 0, 0.5]], "relaxed_in": "r²SCAN", "starting_structure": "a calculated one from the Alexandria database"}, "values": {"filled_shells": {"Ni 3d": {"electrons_per_atom": 8.8, "centre_eV": -1.48, "lower_mark_eV": -4.0, "upper_mark_eV": -0.4}, "Pd 4d": {"electrons_per_atom": 9.4, "centre_eV": -3.58, "lower_mark_eV": -5.7, "upper_mark_eV": -1.3}, "Pt 5d": {"electrons_per_atom": 9.1, "centre_eV": -3.87, "lower_mark_eV": -5.7, "upper_mark_eV": -1.3}, "Al 3p": {"electrons_per_atom": 2.2, "centre_eV": -4.38, "lower_mark_eV": -7.1, "upper_mark_eV": -1.1}}, "states_at_the_fermi_level_per_eV_per_atom": 0.54, "mean_states_per_eV_per_atom_in_ranges_from_the_fermi_level": {"−1.5 to 0 eV": 1.48, "−0.3 to 0 eV": 0.8, "0 to 0.3 eV": 0.54, "0 to 1.5 eV": 0.39}, "shares_at_the_fermi_level_percent": {"Ni 3d": 52, "Pt 5d": 15, "Al 3p": 12, "Pd 4d": 12, "the rest": 10}, "states_at_the_fermi_level_per_eV_per_atom_of_its_element": {"Ni 3d": 1.13, "Pd 4d": 0.25, "Pt 5d": 0.31, "Al 3p": 0.25}}, "ground_state": {"method": "r²SCAN", "program": "our DFT code", "energy_above_hull_meV_per_atom": 66, "magnetic_order": "ferromagnetic", "kind_of_order_is_decided_in_this_method": false}, "notes_on_the_results": {"notes": ["Within 1.5 eV of the Fermi level the density of states, per eV and atom and averaged over about 0.1 eV, is highest (2.60) at −1.00 eV. It stays above half of that from −1.43 to −0.68 eV. Within 1.5 eV of the Fermi level it is lowest (0.29) at the upper end of that range.", "The remaining notes are on the crystal's structure and ground state.", "The crystal's relaxation began in space group F-43m with 4 atoms in the primitive cell, and didn't keep that symmetry.", "The magnetic order is undecided, since the lowest states are too close to rank with confidence."]}, "run_times": {"this_property": ["Our DFT code, r²SCAN single point with density of states (16 atoms, 405 k-points, 2,560-point k-mesh for the density of states, spin-polarised): 24 min on 16 vCPUs (Intel Xeon)."]}}